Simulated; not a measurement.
{"formula": "MnFe15", "space_group": "Pm-3m", "property": "Raman spectrum", "method": {"name": "harmonic modes at Γ, from force constants by displacements in r²SCAN", "program": "The DFT code, with our own scripts for the modes and their symmetries", "known_error": "In our tests on 8 metals, half of 23 measured Raman lines were met within 2.1%, but three were 13 to 15% off."}, "notes": ["The lines' areas aren't calculated.", "Scattering by magnons is left out.", "The k-points can move a metal's low modes far: in our tests a denser mesh raised one by half in one metal, and made a large imaginary one real in another.", "The remaining notes are on the crystal's structure and ground state.", "r²SCAN puts the magnetic metals Cr, Fe and Co too low in energy beside many of their compounds, so one that has been made can seem unstable, most of all where that element is among its competing phases.", "r²SCAN can give a metal moments that are too large, or that the real one lacks, and can choose the wrong order."], "caution": "Some of these results are doubtful; see the notes after them.", "values": {"lines_allowed_by_symmetry": 4, "strongest_line_cm-1": null, "strongest_line_percent_of_area": null, "strongest_line_efficiency_1e-9_per_cm_per_sr": null, "total_efficiency_1e-9_per_cm_per_sr": null, "lines": [{"frequency_cm-1": 210, "symmetry": "T2g", "kinetic_energy_and_motion": "Fe 100%"}, {"frequency_cm-1": 244, "symmetry": "T2g", "kinetic_energy_and_motion": "Fe 100%"}, {"frequency_cm-1": 251, "symmetry": "Eg", "kinetic_energy_and_motion": "Fe 100%"}, {"frequency_cm-1": 254, "symmetry": "A1g", "kinetic_energy_and_motion": "Fe 100%"}], "optical_modes_by_where_symmetry_allows_them": {"Raman": "A1g + Eg + 2T2g", "infrared": "7T1u", "neither Raman nor infrared": "A2u + Eu + T1g + 3T2u"}}, "structure": {"cell": {"a": 5.732}, "sites": [["Mn", "1a", 0, 0, 0], ["Fe", "1b", 0.5, 0.5, 0.5], ["Fe", "3c", 0, 0.5, 0.5], ["Fe", "3d", 0.5, 0, 0], ["Fe", "8g", 0.2528, 0.2528, 0.2528]], "relaxed_in": "r²SCAN", "starting_structure": "a guess, made by putting other elements into another crystal's structure, and relaxing or resizing it with learned potentials"}, "ground_state": {"method": "r²SCAN", "program": "dft", "energy_above_hull_meV_per_atom": 25, "magnetic_order": "ferrimagnetic"}, "notes_on_the_results": {"notes": ["In r²SCAN the crystal has no gap, so any laser would be in resonance.", "A separate calculation of its harmonic spectrum, by frozen waves, found no imaginary mode at its own wavevectors."]}, "run_times": {"this_property": ["r²SCAN finite-difference Γ-point phonons with their ground state (16 atoms, 500 k-points, spin-polarised): 11 min on 16 vCPUs (Intel Xeon)."]}}